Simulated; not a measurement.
{"formula": "La3ScGe2", "space_group": "Immm", "property": "Bader charges", "method": {"name": "r²SCAN, with Bader's analysis of the density", "program": "our DFT code", "known_error": "In our tests on over 100 crystals, our DFT code's and VASP's mean charges of an element differed by 0.01 e in the median, and by about 0.3 e at most, in perchlorates, where our DFT code's match a calculation with all the electrons."}, "notes": ["Sites are numbered by element in the order of the structure's list, and are given only where an element's atoms differ by 0.05 e or more.", "A Bader charge is not an oxidation state: in a salt it's usually smaller, and in an alloy it also counts how the atoms share the space.", "Our own script averages the atoms' charges, and gives any maximum of the density on a bond between two like atoms of a non-metal or metalloid to those atoms.", "Electrons between the atoms, as in an electride, count as an atom's unless the density has a maximum there."], "caution": "The crystal's structure or ground state is in some doubt; see the notes after the results.", "structure": {"cell": {"a": 4.397, "b": 4.689, "c": 16.544}, "sites": [["La", "2a", 0, 0, 0], ["La", "4j", 0.5, 0, 0.1803], ["Sc", "2c", 0.5, 0.5, 0], ["Ge", "4j", 0.5, 0, 0.3731]], "relaxed_in": "r²SCAN", "starting_structure": "a calculated one from the Alexandria database"}, "values": {"mean_charges_e": {"La": 1.05, "Sc": 0.95, "Ge": -2.06}, "charges_of_unlike_sites_e": {"La1": 0.67, "La2": 1.24}, "mean_basin_volumes_Å3": {"La": 27.2, "Sc": 17.1, "Ge": 35.9}}, "ground_state": {"method": "r²SCAN", "program": "our DFT code", "energy_above_hull_meV_per_atom": 79, "magnetic_order": "ferromagnetic"}, "notes_on_the_results": {"notes": ["The remaining notes are on the crystal's structure and ground state.", "DFT often gives a metal weak moments that the real one lacks, so this one's may not be real."]}, "run_times": {"this_property": ["Our DFT code, r²SCAN single point with Bader charges (6 atoms, 512 k-points, spin-polarised): 3.4 min on 4 vCPUs (Intel Xeon)."]}}